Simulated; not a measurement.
{"formula": "KLiYF5", "space_group": "P2_1/c", "property": "point defect", "of": {"defect": "K on Li's site"}, "method": {"name": "r²SCAN supercell at one k-point, searched from several starting structures in PBEsol, corrected for its size, and set against HSE06's band edges", "program": "VASP 6.6.1, with our DFT code for the band edges and the permittivity, and pydefect 0.10.1 for the correction"}, "notes": ["Charges from +2 to −4 were calculated, in a supercell of 96 atoms whose images lie 10.6 Å apart. There, at one mean-value k-point, away from Γ, VASP relaxed 25 defect structures with PBEsol, and then, with r²SCAN, the best at each charge that the defect held. A relaxation stops, often at its first step in the second functional, once it is predicted to gain under 4 meV more in the first or 8 meV in the second, and that gain is counted. One that runs out of steps may have up to 50 meV left. The size correction (after Kumagai and Oba) uses a static permittivity of 6.5 to 6.7 by axis.", "An electron that might trap itself beside it wasn't sought. Only the nearest neighbours are listed, so longer bonds may be left out.", "The remaining notes are on the crystal's structure and ground state.", "The gap of a halide in r²SCAN is typically 25 to 35% too narrow, by our tests."], "caution": "Some of these results are doubtful; see the notes after them.", "values": {"stable_charges": null, "transition_levels": null, "formation_energy_with_fermi_level_at_valence_band_top_eV": null, "formation_energy_with_fermi_level_in_mid_gap_eV": null}, "structure": {"cell": {"a": 6.447, "b": 11.697, "c": 6.269, "beta": 113.58}, "sites": [["K", "4e", 0.0551, 0.1508, 0.0408], ["Li", "4e", 0.4394, 0.745, 0.5391], ["Y", "4e", 0.3176, 0.5026, 0.18], ["F", "4e", 0.044, 0.5095, 0.8249], ["F", "4e", 0.276, 0.6966, 0.2218], ["F", "4e", 0.2908, 0.175, 0.7834], ["F", "4e", 0.3345, 0.5331, 0.549], ["F", "4e", 0.4619, 0.1058, 0.4627]], "relaxed_in": "r²SCAN", "starting_structure": "a measured one from the Crystallography Open Database"}, "ground_state": {"method": "r²SCAN", "program": "our DFT code", "energy_above_hull_meV_per_atom": 0, "magnetic_order": "none"}, "notes_on_the_results": {"notes": ["The band edges are HSE06's, by our DFT code, 9.6 eV apart. Aligned by the mean electrostatic potential, HSE06's valence-band top lies 1.06 eV below r²SCAN's, and its conduction-band bottom 0.31 eV above r²SCAN's, whose gap is 8.19 eV with the supercell's settings. Unless it is said below, a deep level stays put while those edges move, so its depth changes by that edge's shift.", "The defect's levels aren't settled, since at a charge of +2 a run didn't finish or didn't settle, and at a charge of −4 the whole cell rearranged. Started from the same rearrangement, the perfect supercell gains nothing that matters in PBEsol, so the rearrangement is the defect's own, and reaches too far for this cell.", "The study goes on without counting those runs of the defect, so none of the numbers below is settled. That leaves no calculated state at a charge of +2, though one there may be stable. It may lie far lower, so any formation energy below may be far too high, and any charge beyond those that were calculated is a guess. As the Fermi level rises through the gap, the defect's charge goes from +1 to 0, then −1. (+1/0) lies 2.32 eV above the valence-band top and 7.24 eV below the conduction-band bottom: its hole traps itself on a pair of F that were 2.60 Å apart. That comes from the closed shell's own orbital, counted from the band edge, which avoids the self-interaction that spreads such a carrier. This level moves with that edge, so HSE06's shift is no part of its depth. This study doesn't try the perfect crystal, which may trap a hole as deeply by itself. (0/−1) lies 9.29 eV above the valence-band top and 0.28 eV below the conduction-band bottom.", "At a charge of 0, it has 5 F at 2.37 to 2.51 Å, where Li had 5 F at 1.84 to 2.58 Å, and one F atom has moved 0.7 Å away from the defect's site. At a charge of −1, with one unpaired electron and 77% of the atoms' spin on two Y and one K, it has 5 F at 2.39 to 2.59 Å, where Li had 5 F at 1.84 to 2.58 Å, and one F atom has moved 0.8 Å away from the defect's site. At a charge of +1 the defect has the trapped hole. It is shared by two F, which close from 2.60 to 1.94 Å and hold 52% and 42% of its orbital.", "Formation energy, not settled: 1.27 eV with the Fermi level in mid-gap (−1.05 eV at the valence-band top and 0.99 eV at the conduction-band bottom), under the conditions of growth that favour the defect most, with chemical potentials, counted from the elements at 0 K, of 0.00 eV for K and −0.34 eV for Li, in equilibrium with solid K₂YF₅ from the Materials Project. Under the conditions that favour it least, it costs 0.05 eV more. Where the energy is below zero, the defect would form until it had moved the Fermi level.", "At a charge of +1 the defect can capture an electron from the conduction-band bottom, which frees 7.24 eV. Its luminescence isn't settled, since its levels aren't, so these numbers are only for information. The atoms then move, by 5.5 amu^½ Å in mass-weighted distance, and give 2.76 eV to phonons, so the emission peaks at 4.48 eV. Of that relaxation, 0.53 eV is the correction for the cell's size, mostly for the ions' polarisation beyond it. The motion and its forces are only those within the cell. By the forces that set off that motion, the phonons' mean energy is 55 meV, and so the Huang–Rhys factor is 51. That makes the band 0.91 eV wide at half its height in the cold, and 1.03 eV at 300 K. The two states' parabolas cross 1.8 eV up, which is the classical barrier to capture without light. Any error in HSE06's gap passes into these energies.", "At a charge of +2 and −4 at least one starting structure didn't settle, or rearranged the whole cell, and is left out.", "These further numbers aren't settled. Another state at a charge of −4 isn't counted, since the whole cell rearranged. If it is counted, then by r²SCAN's own states, at 0, −1, −2, −3 and −4, without the trapped one, the uncounted state at a charge of −4 misses being stable by 1.03 eV."], "on_the_method": {"known_error": "This sort of defect wasn't checked systematically, but donors' levels deeper than 0.1 eV were 0.4 eV from measured ones on average, and anion vacancies' 0.6 eV; formation energies were 0.5 eV off for Schottky and Frenkel pairs, nearly all in halides, and a like calculation of neutral oxygen vacancies was 0.8 eV off."}}, "run_times": {"this_property": ["Our DFT code, r²SCAN single point (32 atoms, 24 k-points): 24 s on 4 vCPUs (Intel Xeon).", "Our DFT code, HSE06 single point with band energies (32 atoms, 12 k-points, bands at 3 k-points): 2.0 min on 16 vCPUs (Intel Xeon).", "Our DFT code, r²SCAN single point with band energies (32 atoms, 48 k-points, bands at 4 k-points): 14 s on 16 vCPUs (Intel Xeon).", "Our DFT code, r²SCAN DFPT Γ-point phonons, permittivity and Born charges with their ground state (32 atoms, 24 k-points, further k-points of its own for the field's response): 87 s on 16 vCPUs (AMD EPYC).", "pydefect, finite-size charge corrections, 32 runs: 2 to 4 s each on 4 vCPUs (AMD EPYC), summing to 79 s.", "Its runs, timed or not, include those on the perfect crystal, and any on an element, but not those behind its hull of competing phases."]}}